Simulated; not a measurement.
{"formula": "TmMoO4Br", "space_group": "P-1", "property": "band gap under pressure", "method": {"name": "r²SCAN, from cells of slightly less and more volume with the shape and atoms relaxed, at 0 K", "program": "our DFT code", "known_error": "In our tests of r²SCAN on nine mostly stiff crystals without moments, the gap's dE/d ln V was on average 1.0 eV from the measured one and its dE/dP 7 meV per GPa, though a soft crystal's error per GPa can be many times that; none of those tests used our PAW files with 4f in the core."}, "notes": ["With 4f held in the core, the band edges are those of the other electrons, and the real crystal may have a 4f level between them.", "The remaining notes are on the crystal's structure and ground state.", "Tm is calculated as trivalent, with its 4f electrons held in the core, so their moment and levels are left out. Its PAW file is pslibrary's, regenerated with an added f projector that was set by agreement with VASP.", "Tm's empty 4f level may really lie below the conduction band, and narrow the gap.", "The gap in r²SCAN is usually too narrow, unless a real 4f level lies inside it."], "caution": "The crystal's structure or ground state is in some doubt; see the notes after the results.", "values": {"gap_slope_with_pressure_meV_per_GPa": -18.2, "gap_slope_with_log_volume_eV": 1.09, "least_direct_gap_slope_with_log_volume_eV": 1.13, "hydrostatic_bulk_modulus_GPa": 60.0}, "structure": {"cell": {"a": 6.892, "b": 7.146, "c": 10.703, "alpha": 102.4, "beta": 108.04, "gamma": 95.41}, "sites": [["Tm", "2i", 0.122, 0.334, 0.2344], ["Tm", "2i", 0.1686, 0.0974, 0.7314], ["Mo", "2i", 0.2245, 0.8169, 0.1336], ["Mo", "2i", 0.2715, 0.5838, 0.6265], ["O", "2i", 0.0888, 0.0092, 0.1852], ["O", "2i", 0.1511, 0.6263, 0.199], ["O", "2i", 0.1564, 0.7771, 0.7037], ["O", "2i", 0.1524, 0.7366, 0.9571], ["O", "2i", 0.1666, 0.5018, 0.4478], ["O", "2i", 0.2295, 0.3903, 0.6971], ["O", "2i", 0.4621, 0.3459, 0.3317], ["O", "2i", 0.507, 0.1068, 0.7962], ["Br", "2i", 0.2356, 0.9905, 0.478], ["Br", "2i", 0.314, 0.2789, 0.0163]], "relaxed_in": "r²SCAN", "starting_structure": "a calculated one from the Materials Project"}, "ground_state": {"method": "r²SCAN", "program": "our DFT code", "energy_above_hull_meV_per_atom": 0, "band_gap_eV": 2.24, "magnetic_order_without_4f_moments": "none"}, "notes_on_the_results": {"notes": ["With 2% less and more volume (steps of 0.02 in ln V), and the shape and atoms relaxed, the pressure changes by +1.19 and −1.21 GPa, which is a bulk modulus of 60.0 GPa. Each 1% of volume changes a by 0.40%, b by 0.32% and c by 0.34%, and the angles too.", "The r²SCAN gap changes by −23 meV when squeezed and by +20 meV when stretched, so dE/d ln V is 1.09 eV and dE/dP is −18.2 meV per GPa.", "The least direct gap changes by −25 meV when squeezed and by +20 meV when stretched, so its dE/d ln V is 1.13 eV and its dE/dP is −18.7 meV per GPa.", "The remaining notes are on the crystal's structure and ground state.", "Learned potentials relaxed some other structures of this formula and put them higher, and DFT didn't calculate them, so one may still be lower."]}, "run_times": {"this_property": ["Our DFT code, r²SCAN relaxation in a fixed cell, 11 runs (28 atoms, 84 k-points): from 36 s (3 steps) to 86 s (6 steps) on 16 vCPUs, summing to 12 min.", "Our DFT code, r²SCAN single point with band energies, 3 runs (28 atoms, 24 k-points, bands at 54 k-points): 17 to 23 s each on 16 vCPUs (AMD EPYC), summing to 59 s.", "Together these used 3.5 vCPU-hours."]}}